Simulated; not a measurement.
{"formula": "MgFeF5", "space_group": "P2_1/c", "property": "altermagnetism and spin splitting", "method": {"name": "r²SCAN+U (U = 2.5 eV on Fe)", "program": "dft", "known_error": "Its classing of a given order agreed with a second analysis for all 137 antiferromagnets in our tests, so it is as sure as the calculated order and structure."}, "notes": ["In the calculated order, spins are opposed in all of the Fe–Fe pairs at 3.72 Å and in none at 5.05 Å. The real crystal's pattern can be another.", "The remaining notes are on the crystal's structure and ground state.", "In our tests on five chlorides and bromides, the gap in r²SCAN with a U was up to 1.5 eV too narrow. We have tested no fluoride, whose gap may be several eV too narrow.", "r²SCAN+U can choose the wrong magnetic order, or give one to a crystal that really has none."], "values": {"is_altermagnet": false, "largest_spin_moment_within_a_sphere_μB": 4.03, "best_other_order_less_best_altermagnet_meV_per_magnetic_atom": -0.6}, "structure": {"cell": {"a": 5.053, "b": 9.605, "c": 7.423, "beta": 109.14}, "sites": [["Mg", "4e", 0.0217, 0.0136, 0.2222], ["Fe", "4e", 0.3953, 0.2388, 0.6238], ["F", "4e", 0.0915, 0.1138, 0.6109], ["F", "4e", 0.1425, 0.1075, 1.0093], ["F", "4e", 0.291, 0.6415, 0.3376], ["F", "4e", 0.3298, 0.1797, 0.3563], ["F", "4e", 0.3649, 0.5911, 0.7709]], "relaxed_in": "r²SCAN+U (U = 2.5 eV on Fe)", "starting_structure": "a calculated one from the Materials Project"}, "ground_state": {"method": "r²SCAN+U", "program": "dft", "energy_above_hull_meV_per_atom": 59, "magnetic_order": "antiferromagnetic"}, "notes_on_the_results": {"notes": ["It isn't an altermagnet, since an inversion takes one spin's atoms to the other's, which makes the two spins' bands the same at every k-point. Of the orders that were searched, the best altermagnet lies 0.6 meV per Fe higher. That compares the best order of each sort on the structure and k-points of the search's rougher runs, and so leaves out what each gains by relaxing."]}}